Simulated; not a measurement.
{"material": "amorphous SiO₂/largely crystalline HfO₂ with an oxide layer of Tl, at 3.6×10¹⁴ cations/cm²", "family": "thinner and thicker dipole layers between amorphous silica and largely crystalline hafnia", "design": {"dopant": "Tl", "codopant": null, "share": 50, "cations": 4}, "added_cations_1e14_per_cm2": {"Tl": 3.63}, "method": "Learned potentials made this structure. NEP89 quenched the two films, and PET-MAD relaxed them, and then, with every mass set to 25 u, melted the middle of the stack at 5000 K, held it at 3200 K for 4.5 ps, cooled it to 1400 K in 9 ps and then to 100 K, and relaxed it. r²SCAN at 500 eV (PAW, Γ point, dipole correction) then relaxed it for up to 12 steps, towards 0.12 eV/Å. Atoms tagged 0 stayed where the potentials put them, and those tagged 2 moved as one body. The undoped stacks' and crystalline oxides' values were calculated beforehand in the DFT code, with the same PAW files. A threshold shift is the vacuum step of a blank, which is the same stack with a layer of HfO₂, less this stack's. The blank's layer has as many cations as this one. What HSE06 adds to the blank is taken from a blank with eight. No cell was tested for whether bonds still join the silica to the hafnia.", "check_against_measurements": "At this dose the method failed its check. With La, Al and Y, mean shifts from the blank were 0.165 V off, where predicting no shift gives 0.166, though the three came out in the measured order. From the stack with no layer, which wasn't the check's zero, they were 0.05 V off. The measured values were interpolated or scaled from other doses, and the other elements and quantities are unchecked at this one. No measured shift was compared for Tl.", "limits": "There is no silicon channel, gate metal or fixed charge, and the layer was put at the interface by hand. The potentials have no explicit long-range electrostatics. PET-MAD's energies favour large dipoles more than r²SCAN's do, so it probably exaggerates differences between layers. The slab's free faces can set its gap. The melt's height is fixed by an assumed volume for each oxide, which the added thickness mostly repeats.", "note": "This is one small glass. Its step scatters from glass to glass by 0.6 to 1.2 V, depending on the layer, so only the mean of many is a prediction. A state's shares are as the DFT code divides it among the atoms, and another division would give other shares.", "zero_of_the_shifts": "The blank only adds HfO₂ to HfO₂, which should shift nothing, yet its vacuum step lies 0.21 ± 0.05 V from that of the stack with no layer, for an unknown cause. So the zero of these shifts is unsure by about that much, and those from the blank were mostly more negative than the measured ones.", "threshold_shift_of_all_cells_V": {"mean": -0.675, "standard_error": 0.078, "cells": 127, "mean_from_the_stack_with_no_layer": -0.463}, "r2SCAN": {"vacuum_step_hafnia_less_silica_eV": -1.513, "slab_gap_eV": 3.386, "highest_filled_state_shares": {"O": 0.67, "Si": 0.04, "Hf": 0.0, "Tl": 0.28}, "lowest_empty_state_shares": {"O": 0.4, "Si": 0.01, "Hf": 0.59, "Tl": 0.01}, "threshold_shift_V": -0.362, "largest_force_left_eV_per_angstrom": 0.091, "dopants": {"Tl": {"effective_coordination_number": 3.05, "oxygen_bond_angstrom": 2.622, "share_of_its_oxygens_on_Si": 0.92, "share_of_its_oxygens_on_Hf": 0.23}}, "Si_O_Si_bridges": 42, "oxygens_on_one_Si": 12, "O_O_bonds": 0}, "structure_from_the_learned_potentials": {"cell_angstrom": [10.5, 10.5, 28.0], "elements": "O Si Si Si O O O Si O O O Si Si O Si O Si Si Si O Si O O Si O O O Si Si O O O O O Si O O Si O O Si O O O O Si O O Si O O O O Si O Si O O O Si Si O O Si O O O O O O O O Hf O O Hf O O O O Hf O O Hf Hf O Hf O O O Hf O Hf O O O O O Hf O Hf O O O Hf O O Hf O O Hf Hf O O Hf O O O O Hf Hf O O O O Hf O Hf O O Hf O O O Hf O O O Hf O Hf O O Hf Tl Tl Tl O Tl O", "tags": "111000111110010001101110010110011100010110000011001010110000011100100001212122111212211222111112212121112212111121222211221111222212112222221121111111", "positions_angstrom": [[1.611, 9.906, 10.63], [5.112, 4.114, 13.473], [6.375, 7.412, 9.24], [1.159, 3.825, 6.044], [6.919, 7.622, 6.059], [6.469, 1.469, 6.281], [10.413, 4.211, 9.983], [7.527, 3.16, 11.966], [10.096, 0.22, 12.897], [7.892, 0.222, 11.191], [5.394, 8.464, 9.952], [8.874, 3.632, 6.369], [10.361, 4.846, 8.544], [1.529, 5.835, 18.634], [3.841, 4.795, 5.847], [1.033, 4.197, 7.63], [7.846, 0.888, 6.958], [7.125, 1.054, 9.977], [4.63, 9.871, 9.985], [4.77, 3.497, 5.448], [6.734, 5.854, 11.944], [10.135, 0.961, 10.326], [1.032, 1.537, 14.964], [8.081, 8.376, 6.943], [1.217, 0.791, 8.28], [3.758, 3.338, 13.856], [1.856, 8.238, 7.461], [1.314, 7.467, 18.399], [0.593, 10.425, 9.502], [8.982, 2.022, 6.662], [10.392, 9.069, 8.913], [5.249, 5.177, 12.209], [7.32, 5.806, 16.013], [7.04, 6.74, 13.286], [2.26, 1.358, 7.178], [3.602, 4.779, 7.447], [3.718, 9.927, 8.671], [9.29, 0.919, 11.718], [2.317, 4.683, 5.255], [7.128, 2.594, 10.492], [2.468, 9.507, 11.952], [7.567, 8.204, 8.503], [1.594, 2.268, 6.029], [10.159, 4.002, 5.418], [4.715, 6.122, 5.526], [6.066, 3.047, 6.332], [5.357, 5.19, 14.737], [5.59, 0.639, 9.931], [0.318, 7.854, 7.937], [0.245, 6.421, 8.71], [2.189, 0.071, 13.185], [8.157, 9.908, 6.402], [3.968, 9.96, 11.454], [4.162, 3.597, 8.389], [8.852, 2.335, 12.387], [6.484, 6.465, 14.809], [7.372, 3.883, 5.807], [3.384, 2.216, 7.99], [7.768, 0.681, 8.544], [3.17, 9.232, 7.294], [5.41, 7.195, 6.536], [3.87, 3.981, 9.895], [6.835, 6.531, 10.497], [0.788, 0.215, 14.022], [5.585, 6.609, 8.051], [2.811, 0.039, 6.401], [2.372, 7.995, 12.373], [9.612, 7.793, 6.816], [8.996, 4.578, 7.692], [4.389, 8.449, 6.604], [5.712, 3.369, 7.903], [5.777, 7.88, 15.24], [4.238, 0.02, 22.316], [7.048, 5.075, 19.014], [5.711, 0.021, 20.931], [3.102, 0.03, 18.62], [2.946, 8.778, 22.688], [8.231, 7.019, 20.737], [6.057, 7.004, 17.884], [7.346, 8.843, 19.082], [0.51, 1.619, 17.311], [8.234, 3.52, 20.738], [8.248, 8.165, 16.805], [4.238, 3.521, 22.319], [6.822, 5.273, 21.223], [9.776, 3.239, 16.876], [0.325, 4.969, 17.053], [5.706, 7.022, 20.929], [0.139, 1.77, 22.739], [0.139, 8.772, 22.742], [6.241, 8.745, 17.008], [6.905, 3.246, 17.146], [5.714, 1.556, 17.308], [7.072, 1.642, 19.07], [4.334, 1.745, 18.817], [2.985, 0.022, 20.731], [5.386, 8.769, 22.744], [10.164, 7.728, 18.412], [9.49, 3.52, 22.319], [7.87, 4.716, 11.917], [1.572, 5.275, 21.217], [2.415, 0.762, 16.892], [10.06, 10.314, 17.295], [1.969, 8.785, 19.137], [1.576, 1.772, 21.216], [0.454, 7.024, 20.926], [1.853, 3.464, 16.924], [6.826, 1.771, 21.224], [4.78, 9.904, 17.789], [1.653, 7.849, 16.865], [10.224, 8.318, 16.299], [8.141, 6.907, 18.541], [5.71, 3.522, 20.932], [9.407, 5.206, 18.441], [1.575, 8.773, 21.215], [0.459, 0.022, 20.926], [0.137, 5.272, 22.742], [5.384, 5.272, 22.745], [10.308, 6.316, 15.77], [3.152, 2.184, 15.433], [9.488, 7.021, 22.319], [8.236, 0.015, 20.739], [4.289, 5.007, 18.596], [7.192, 0.161, 16.949], [4.777, 1.083, 15.507], [8.434, 0.076, 18.596], [2.983, 3.523, 20.735], [9.493, 0.018, 22.318], [8.197, 5.273, 22.693], [8.199, 1.773, 22.694], [5.801, 4.987, 17.315], [2.943, 5.277, 22.688], [6.315, 3.016, 13.109], [1.725, 1.753, 19.066], [6.824, 8.771, 21.222], [2.979, 7.03, 20.733], [0.458, 3.523, 20.927], [2.947, 1.774, 22.688], [4.235, 7.023, 22.317], [5.387, 1.771, 22.745], [3.217, 3.416, 18.55], [0.429, 9.363, 14.803], [8.197, 8.77, 22.695], [8.393, 3.384, 18.546], [1.651, 3.096, 11.031], [2.469, 6.772, 14.353], [5.883, 10.405, 13.519], [4.38, 3.25, 16.749], [2.986, 6.239, 10.034], [9.602, 1.754, 18.867]]}, "structure_after_r2SCAN": {"cell_angstrom": [10.5, 10.5, 28.0], "elements": "O Si Si Si O O O Si O O O Si Si O Si O Si Si Si O Si O O Si O O O Si Si O O O O O Si O O Si O O Si O O O O Si O O Si O O O O Si O Si O O O Si Si O O Si O O O O O O O O Hf O O Hf O O O O Hf O O Hf Hf O Hf O O O Hf O Hf O O O O O Hf O Hf O O O Hf O O Hf O O Hf Hf O O Hf O O O O Hf Hf O O O O Hf O Hf O O Hf O O O Hf O O O Hf O Hf O O Hf Tl Tl Tl O Tl O", "tags": "111000111110010001101110010110011100010110000011001010110000011100100001212122111212211222111112212121112212111121222211221111222212112222221121111111", "positions_angstrom": [[1.655, 9.845, 10.59], [5.144, 3.866, 13.334], [6.385, 7.396, 9.227], [1.159, 3.825, 6.044], [6.919, 7.622, 6.059], [6.469, 1.469, 6.281], [10.43, 4.208, 9.982], [7.643, 3.074, 11.966], [10.052, -0.004, 12.854], [7.9, 0.163, 11.167], [5.438, 8.464, 9.959], [8.874, 3.632, 6.369], [10.361, 4.846, 8.544], [1.671, 5.43, 18.455], [3.841, 4.795, 5.847], [1.033, 4.197, 7.63], [7.846, 0.888, 6.958], [7.14, 1.029, 9.974], [4.659, 9.868, 9.965], [4.77, 3.497, 5.448], [6.733, 5.686, 11.83], [10.17, 0.911, 10.335], [0.968, 1.196, 14.936], [8.081, 8.376, 6.943], [1.217, 0.791, 8.28], [3.832, 3.003, 13.673], [1.856, 8.238, 7.461], [1.476, 7.063, 18.198], [0.624, 10.4, 9.493], [8.982, 2.022, 6.662], [10.392, 9.069, 8.913], [5.296, 4.914, 12.064], [7.347, 5.465, 15.749], [6.942, 6.608, 13.157], [2.26, 1.358, 7.178], [3.602, 4.779, 7.447], [3.718, 9.927, 8.671], [9.314, 0.81, 11.703], [2.317, 4.683, 5.255], [7.213, 2.556, 10.488], [2.53, 9.416, 11.886], [7.567, 8.204, 8.503], [1.594, 2.268, 6.029], [10.159, 4.002, 5.418], [4.715, 6.122, 5.526], [6.066, 3.047, 6.332], [5.273, 4.972, 14.586], [5.599, 0.648, 9.916], [0.318, 7.854, 7.937], [0.245, 6.421, 8.71], [2.196, -0.077, 13.149], [8.157, 9.908, 6.402], [4.013, 9.939, 11.44], [4.162, 3.597, 8.389], [8.962, 2.242, 12.382], [6.436, 6.202, 14.66], [7.372, 3.883, 5.807], [3.384, 2.216, 7.99], [7.768, 0.681, 8.544], [3.17, 9.232, 7.294], [5.41, 7.195, 6.536], [3.851, 3.979, 9.888], [6.828, 6.428, 10.421], [0.764, -0.078, 13.945], [5.585, 6.609, 8.051], [2.811, 0.039, 6.401], [2.479, 7.89, 12.25], [9.612, 7.793, 6.816], [8.996, 4.578, 7.692], [4.389, 8.449, 6.604], [5.712, 3.369, 7.903], [5.757, 7.596, 15.169], [4.414, -0.367, 22.117], [7.208, 4.691, 18.83], [5.886, -0.366, 20.732], [3.239, -0.336, 18.422], [3.121, 8.391, 22.49], [8.406, 6.633, 20.538], [6.235, 6.617, 17.746], [7.498, 8.476, 18.898], [0.635, 1.25, 17.112], [8.41, 3.134, 20.539], [8.388, 7.775, 16.628], [4.414, 3.134, 22.12], [6.998, 4.887, 21.024], [9.886, 2.878, 16.705], [0.45, 4.594, 16.845], [5.881, 6.635, 20.73], [0.315, 1.384, 22.54], [0.314, 8.385, 22.543], [6.383, 8.388, 16.9], [7.023, 2.891, 16.962], [5.848, 1.188, 17.111], [7.22, 1.265, 18.872], [4.475, 1.382, 18.618], [3.161, -0.365, 20.532], [5.562, 8.383, 22.546], [10.327, 7.348, 18.229], [9.666, 3.134, 22.121], [7.951, 4.637, 11.881], [1.748, 4.888, 21.018], [2.565, 0.384, 16.685], [10.217, 9.919, 17.127], [2.134, 8.384, 18.925], [1.751, 1.386, 21.017], [0.63, 6.637, 20.728], [1.972, 3.093, 16.728], [7.001, 1.384, 21.026], [4.932, 9.558, 17.636], [1.789, 7.406, 16.648], [10.349, 7.923, 16.117], [8.304, 6.526, 18.374], [5.886, 3.135, 20.733], [9.551, 4.836, 18.244], [1.75, 8.386, 21.016], [0.635, -0.364, 20.727], [0.313, 4.886, 22.543], [5.559, 4.885, 22.546], [10.395, 5.926, 15.572], [3.282, 1.778, 15.225], [9.664, 6.635, 22.12], [8.412, -0.372, 20.54], [4.422, 4.626, 18.394], [7.344, -0.214, 16.762], [4.915, 0.696, 15.296], [8.59, -0.296, 18.402], [3.159, 3.136, 20.536], [9.669, -0.368, 22.119], [8.372, 4.887, 22.494], [8.375, 1.386, 22.495], [5.935, 4.635, 17.137], [3.119, 4.89, 22.489], [6.443, 2.868, 13.092], [1.882, 1.366, 18.868], [7.0, 8.385, 21.023], [3.154, 6.644, 20.534], [0.634, 3.137, 20.728], [3.122, 1.387, 22.489], [4.411, 6.636, 22.118], [5.563, 1.384, 22.546], [3.345, 3.042, 18.335], [0.487, 8.987, 14.603], [8.372, 8.384, 22.496], [8.53, 3.011, 18.349], [1.652, 3.075, 11.037], [2.441, 6.392, 14.034], [6.044, 9.888, 13.417], [4.489, 2.841, 16.535], [2.982, 6.25, 9.928], [9.74, 1.38, 18.677]]}, "run_times": ["melt and quench of 2 cells with the learned potential PET-MAD, 64 runs (150 atoms): 1,851 to 4,333 s each on 4 vCPUs (AMD EPYC, Intel Xeon).", "r²SCAN relaxation, 127 runs (150 atoms): 107 to 1,980 s each on 16 vCPUs (AMD EPYC, Intel Xeon).", "HSE06 single point, 4 runs (150 atoms): 478 to 861 s each on 16 vCPUs (AMD EPYC, Intel Xeon)."]}